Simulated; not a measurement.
{"material": "amorphous Si₉₂Ti₈ oxide", "family": "silicate, aluminate and oxynitride glasses", "design": {"Al": 0, "Mg": 0, "Sr": 0, "La": 0, "Y": 0, "Sc": 0, "Ta": 0, "Ti": 8, "nitrogen": 0}, "nominal_atomic_percent": {"Si": 30.67, "Ti": 2.67, "O": 66.67}, "method": "A learned potential (a NEP fitted to r²SCAN) cooled 16 melts of about 399 atoms from 4088 K at 7 K/ps in LAMMPS. Anions were kept from pairing in the melts, and any percentage of N in the name is of the anions. The densities and neighbours are the potential's, at 300 K, over the 16 that stayed amorphous. The mean coordination counts the anions around a cation, which lie within 2.1 Å of Si and 2.55 Å of Ti. The neighbours are counted in the same way. The rest are means over small cells, which the potential quenched faster. r²SCAN in the DFT code relaxed the atoms without spin, in a cell whose volume the potential had set, and HSE06 was run on the result. A gap lies between a cell's highest filled and lowest empty levels at Γ, so tail and defect states count. The formation energy is from the elements' crystals and O₂ and N₂ molecules, with no correction. The quench is many orders of magnitude faster than any real melt's, and the glass has no hydrogen or pores, so a deposited film may be denser or lighter. This composition may crystallise or unmix when it is really melted.", "check_against_measurements": {"summary": "This method's density was compared with 56 measurements on bulk silicate, aluminate and oxynitride glasses, of which 23 were new after the potential's last refit. It was 4% low on average and 11% low at worst, in the only glass with Ta, and a change between two glasses was off by 3.7% (root mean square). Only one glass had Ti, and every one with nitrogen also had Mg, Sr, Sc, Y or La. The number density is the same quantity over the known mean mass, so it has the same errors. No deposited film was compared, and nor was any gap, formation energy or coordination number.", "properties": {"density": {"bar": "met", "least_change_taken_as_resolved": "8%"}, "number density": {"bar": "met", "least_change_taken_as_resolved": "8%"}}}, "density_g_per_cm3": {"mean": 2.2, "standard_error": 0.01}, "atoms_per_nm3": {"mean": 64.465, "standard_error": 0.296}, "mean_coordination": {"mean": 4.015, "standard_error": 0.004}, "formation_energy_ev_per_atom": {"mean": -2.922, "standard_error": 0.006}, "r2scan_gap_ev": {"mean": 3.822, "standard_error": 0.316}, "hse06_gap_ev": {"mean": 5.175, "standard_error": 0.327}, "each_glass_density_g_per_cm3": [2.219, 2.228, 2.238, 2.229, 2.187, 2.214, 2.199, 2.218, 2.131, 2.204, 2.281, 2.134, 2.197, 2.138, 2.19, 2.198], "neighbours": {"Si": {"O": {"number": 3.999, "distance_angstrom": 1.624}}, "Ti": {"O": {"number": 4.194, "distance_angstrom": 1.851}}}, "small_cells": {"asked": 6, "relaxed": 6, "with_hse06": 6, "whose_relaxation_ended_early": 0, "with_crystalline_order": 0}, "run_times": ["a learned potential's quench at 7 K/ps in LAMMPS, 4 melts to a run, 4 runs (399 atoms): 3,193 to 4,071 s each on 4 vCPUs (AMD EPYC, Intel Xeon).", "a learned potential's quench of 6 small cells in LAMMPS (81 atoms): 198 s on 4 vCPUs (Intel Xeon).", "r²SCAN relaxation, 6 runs (81 atoms): 24 to 135 s each on 16 vCPUs (AMD EPYC, Intel Xeon).", "r²SCAN single point, 6 runs (81 atoms): 4 to 68 s each on 16 vCPUs (AMD EPYC, Intel Xeon).", "HSE06 single point, 6 runs (81 atoms): 13 to 21 s each on 16 vCPUs (AMD EPYC)."]}